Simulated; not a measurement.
{"formula": "ZnS2", "space_group": "Pa-3", "property": "relaxed structure and ground state", "method": {"name": "r²SCANh", "program": "dft", "in_general": "The crystal is relaxed with density functional theory in a plane-wave PAW code, using r²SCANh, a hybrid of r²SCAN with a tenth of exact exchange, with spin. DFT starts from a learned potential's guess (PET-MAD or PET-OMat) where that lies near the starting structure, and from the starting structure too where the guess goes far. A few collinear magnetic orders are tried wherever a moment survives, and the relaxation keeps the starting symmetry unless such an order lowers it. All this is at 0 K, for perfectly ordered crystals, without zero-point energy, spin–orbit coupling, a Hubbard U or long-range dispersion forces. Here r²SCAN relaxes each crystal first and searches its magnetic orders. r²SCANh then relaxes it again on a coarser k-mesh, and its energy is corrected to the usual mesh by the change that r²SCAN shows between the two. That leaves an error of about 2 meV per atom in an insulator, and up to 20 in a metal. Where both functionals give a crystal no moments and a gap of over 0.15 eV, and r²SCAN shows that the coarser mesh displaces its structure, that is corrected in the same way."}, "values": {"volume_Å3_per_atom": 17.53, "density_g_per_cm3": 4.09, "formation_energy_eV_per_atom": -0.542, "band_gap_eV": 2.47, "least_direct_gap_eV": 2.73, "magnetic_order": "none"}, "structure": {"cell": {"a": 5.947}, "sites": [["Zn", "4a", 0, 0, 0], ["S", "8c", 0.3998, 0.3998, 0.3998]], "relaxed_in": "r²SCANh", "starting_structure": "a calculated one from the Materials Project", "before_relaxation": {"space_group": "Pa-3", "cell": {"a": 5.945}, "sites": [["Zn", "4a", 0, 0, 0], ["S", "8c", 0.3998, 0.3998, 0.3998]]}}, "notes_on_the_results": {"notes": ["Relaxed ZnS₂: space group Pa-3, 12 atoms in the primitive cell, 17.53 Å³ per atom, 4.09 g/cm³", "Neighbours: Zn has 6 S at 2.52 Å [ZnS₆ octahedron, angles 87 to 93°]. S has 1 S at 2.06 Å and 3 Zn at 2.52 Å.", "Formation energy: −0.542 eV per atom, from hcp Zn (space group P6_3/mmc) and orthorhombic S₈ (space group Fddd).", "Magnetism: no moments.", "r²SCAN had relaxed the crystal to 17.55 Å³ per atom.", "Band gap (r²SCANh): 2.47 eV, indirect, from Γ to a point near k = (0.23, 0.23, 0.23). The least direct gap is 2.73 eV, at Γ. On this structure r²SCAN's gap is 1.82 eV, and its least direct gap is 2.04 eV. Here k is in the reciprocal axes of the conventional cell."]}, "run_times": {"this_calculation": ["r²SCAN single point, 4 runs (12 atoms): from 3 s (32 k-points) to 8 s (250 k-points) on 4 vCPUs (AMD EPYC), summing to 23 s.", "r²SCAN relaxation (12 atoms, 54 k-points, 5 steps): 10 s on 4 vCPUs (AMD EPYC).", "r²SCANh relaxation (12 atoms, 32 k-points, 3 steps): 41 s on 16 vCPUs (Intel Xeon).", "r²SCAN single point with band energies, 2 runs (12 atoms, 54 k-points): 4 s (bands at 9 k-points) and 6 s (bands at 32 k-points) on 4 vCPUs (AMD EPYC).", "r²SCANh single point with band energies (12 atoms, 54 k-points, bands at 1 k-point): 13 s on 16 vCPUs (AMD EPYC).", "Together these used 17 vCPU-minutes."]}}